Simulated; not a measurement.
{"formula": "MgBe2Te3", "space_group": "Cc", "property": "phonon spectrum", "method": {"name": "harmonic phonons by finite displacements in r²SCAN+rVV10", "program": "The DFT code for the forces and phonopy 4.13 for the interpolation, with our own scripts for the force constants and sums", "known_error": "In our tests of r²SCAN on insulators without moments, the highest optical frequency at Γ, without any longitudinal shift, was typically 1.3% from the measured one (91 crystals) and the entropy at 298 K 1.2% (62), with nine in ten within about 6 and 4%, but one soft polar mode was 30% too low."}, "notes": ["The force constants are from frozen waves at 6 distinct wavevectors, on a superlattice that is at least 14 Å across.", "The LO–TO splitting is from Born charges and ε∞ found by perturbation theory with r²SCAN.", "The optical frequencies at Γ are without the shift of the longitudinal modes.", "The sums over the modes are given whether or not the crystal survives to each temperature, and leave out anharmonicity and thermal expansion.", "An instability between the calculated wavevectors could be missed, as could a weak one to a uniform strain.", "The Debye temperature is that of a Debye spectrum with the same mean frequency, and can lie far from the usual one, which rests on the sound waves.", "The dispersion's lines are in the reciprocal axes of the conventional cell, and run from Γ up to the wave that doubles the primitive cell. A point with * is interpolated, which is least sure for the lowest branches, and can make a real mode imaginary. At ζ = 0 the longitudinal modes have their shift for that direction.", "Wavevectors q are in the reciprocal axes of the conventional cell. After ≡ comes the shortest equivalent one.", "The values leave out spin–orbit coupling.", "The remaining notes are on the crystal's structure and ground state.", "The gap in r²SCAN+rVV10 is typically 20 to 30% too narrow, by our tests.", "With spin–orbit coupling a gap in r²SCAN+rVV10 is usually too narrow, so it needn't be nearer the real one than the gap without."], "structure": {"cell": {"a": 7.219, "b": 12.614, "c": 7.152, "beta": 108.58}, "sites": [["Mg", "4a", 0, 0.0862, 0], ["Be", "4a", 0.0011, 0.4165, 0.9937], ["Be", "4a", 0.497, 0.2427, 0.9929], ["Te", "4a", 0.3554, 0.3986, 0.0976], ["Te", "4a", 0.3602, 0.233, 0.6262], ["Te", "4a", 0.4034, 0.08, 0.1295]], "relaxed_in": "r²SCAN+rVV10", "starting_structure": "a calculated one from the Alexandria database"}, "values": {"has_imaginary_modes": false, "highest_frequency_cm-1": 488, "optical_frequencies_at_gamma_cm-1": [57, 58, 69, 77, 88, 90, 105, 106, 114, 118, 125, 130, 137, 140, 144, 253, 262, 267, 268, 273, 275, 371, 382, 396, 398, 416, 426, 428, 431, 441, 445, 455, 461], "highest_longitudinal_frequency_at_gamma_cm-1": 470, "frequencies_at_zone_boundary_cm-1": {"q = (0, 0, 1/2)": [43, 43, 48, 48, 71, 71, 89, 89, 103, 103, 108, 108, 114, 114, 124, 124, 142, 142, 256, 256, 266, 266, 281, 281, 377, 377, 396, 396, 421, 421, 439, 439, 446, 446, 464, 464], "q = (1, 0, 0) ≡ (0, 1, 0)": [45, 51, 54, 58, 65, 72, 75, 80, 92, 93, 101, 103, 112, 112, 130, 134, 146, 146, 254, 263, 267, 269, 276, 279, 369, 384, 391, 406, 410, 420, 426, 444, 449, 455, 469, 483], "q = (1/2, 1/2, 0)": [49, 54, 60, 66, 75, 78, 81, 90, 94, 98, 103, 106, 108, 112, 125, 135, 136, 137, 252, 260, 267, 268, 276, 280, 380, 380, 394, 397, 409, 421, 430, 438, 445, 456, 459, 473], "q = (1/2, 1/2, 1/2)": [53, 55, 57, 65, 69, 70, 78, 82, 87, 90, 96, 99, 112, 116, 126, 127, 146, 147, 258, 258, 267, 269, 276, 279, 374, 377, 384, 398, 403, 421, 440, 450, 456, 462, 467, 488], "q = (1, 0, 1/2) ≡ (0, 1, 1/2)": [58, 58, 68, 68, 77, 77, 85, 85, 89, 89, 101, 101, 119, 119, 124, 124, 135, 135, 255, 255, 267, 267, 280, 280, 378, 378, 393, 393, 408, 408, 438, 438, 455, 455, 474, 474]}, "dispersion_cm-1": {"(ζ, 0, 0)": {"ζ = 0": [0, 0, 0, 57, 58, 69, 77, 88, 90, 105, 106, 114, 118, 125, 130, 137, 140, 144, 254, 262, 268, 268, 275, 282, 381, 382, 397, 398, 417, 426, 431, 441, 442, 448, 461, 466], "ζ = 1/2*": [42, 48, 65, 69, 69, 75, 85, 87, 91, 99, 105, 108, 114, 121, 123, 129, 136, 137, 252, 260, 266, 268, 277, 279, 378, 382, 395, 398, 410, 419, 433, 442, 443, 449, 462, 473], "ζ = 1": [45, 51, 54, 58, 65, 72, 75, 80, 92, 93, 101, 103, 112, 112, 130, 134, 146, 146, 254, 263, 267, 269, 276, 279, 369, 384, 391, 406, 410, 420, 426, 444, 449, 455, 469, 483]}, "(0, ζ, 0)": {"ζ = 0": [0, 0, 0, 57, 58, 69, 77, 88, 90, 105, 106, 113, 118, 125, 130, 137, 140, 144, 253, 264, 267, 271, 273, 283, 371, 383, 396, 399, 416, 427, 428, 438, 445, 455, 458, 470], "ζ = 1/2*": [26, 37, 56, 62, 64, 69, 78, 80, 81, 96, 100, 105, 112, 125, 131, 138, 142, 144, 254, 263, 267, 270, 275, 281, 370, 384, 393, 402, 415, 422, 430, 443, 443, 456, 468, 473], "ζ = 1": [45, 51, 54, 58, 65, 72, 75, 80, 92, 93, 101, 103, 112, 112, 130, 134, 146, 146, 254, 263, 267, 269, 276, 279, 369, 384, 391, 406, 410, 420, 426, 444, 449, 455, 469, 483]}, "(0, 0, ζ)": {"ζ = 0": [0, 0, 0, 57, 58, 69, 77, 88, 90, 105, 106, 113, 118, 125, 130, 137, 140, 144, 257, 262, 268, 269, 275, 278, 376, 382, 397, 398, 426, 427, 431, 441, 441, 446, 461, 464], "ζ = 1/4*": [25, 27, 52, 53, 57, 74, 76, 86, 91, 106, 108, 112, 112, 126, 128, 133, 140, 141, 256, 260, 267, 267, 278, 280, 373, 383, 393, 401, 423, 423, 438, 438, 443, 447, 459, 466], "ζ = 1/2": [43, 43, 48, 48, 71, 71, 89, 89, 103, 103, 108, 108, 114, 114, 124, 124, 142, 142, 256, 256, 266, 266, 281, 281, 377, 377, 396, 396, 421, 421, 439, 439, 446, 446, 464, 464]}}, "density_of_states": {"bin_width_cm-1": 25, "percent_of_modes": [0, 3, 13, 14, 9, 12, 0, 0, 0, 0, 11, 5, 0, 0, 2, 8, 6, 7, 8, 1]}, "mean_frequency_cm-1": 233, "mean_frequency_by_element_cm-1": {"Mg": 244, "Be": 411, "Te": 110}, "debye_temperature_of_the_mean_frequency_K": 447, "widest_gap_cm-1": 105, "branch_groups": [{"branches": 18, "range_cm-1": [0, 147], "kinetic_energy_percent": {"Te": 93}}, {"branches": 6, "range_cm-1": [252, 283], "kinetic_energy_percent": {"Mg": 85, "Te": 14}}, {"branches": 12, "range_cm-1": [369, 488], "kinetic_energy_percent": {"Be": 96}}], "zero_point_energy_meV_per_atom": 43.3, "vibrational_free_energy_meV_per_atom": {"50 K": 43, "100 K": 39, "200 K": 21, "298 K": -6, "600 K": -129, "1000 K": -349}, "vibrational_entropy_J_per_K_mol_atoms": {"50 K": 4.2, "100 K": 11.1, "200 K": 22.1, "298 K": 30.3, "600 K": 46.5, "1000 K": 59.0}, "isochoric_heat_capacity_J_per_K_mol_atoms": {"50 K": 7.3, "100 K": 12.7, "200 K": 19.1, "298 K": 21.8, "600 K": 24.1, "1000 K": 24.6}, "isochoric_specific_heat_at_298_K_J_per_g_K": 0.308, "mean_on_site_force_constant_N_per_m": {"Mg": 93, "Be": 93, "Te": 125}, "rms_displacement_along_one_axis_at_298_K_Å": {"Mg": 0.118, "Be": 0.111, "Te": 0.098}, "rms_displacement_along_one_axis_at_0_K_Å": {"Mg": 0.06, "Be": 0.072, "Te": 0.039}, "rms_displacement_by_axis_at_298_K_Å": {"Mg": {"a": 0.118, "b": 0.116, "c": 0.123}, "Be": {"a": 0.112, "b": 0.11, "c": 0.111}, "Te": {"a": 0.098, "b": 0.096, "c": 0.099}}}, "ground_state": {"method": "r²SCAN+rVV10", "program": "dft", "energy_above_hull_meV_per_atom": 45, "magnetic_order": "none"}, "notes_on_the_results": {"notes": ["The zone's boundary is listed only where a wave doubles the cell. The softest mode there has 89% of its kinetic energy on Te, and moves the atoms mostly along a."]}, "run_times": {"this_property": ["r²SCAN+rVV10 single point (12 atoms, 96 k-points): 34 s on 4 vCPUs (AMD EPYC).", "r²SCAN+rVV10 single point, 162 runs: from 10 s (12 atoms, 96 k-points) to 68 s (24 atoms, 48 k-points) on 16 vCPUs, summing to 64 min.", "r²SCAN DFPT permittivity and Born charges with their ground state (12 atoms, 60 k-points, further k-points of its own for the field's response): 4 s on one H100 GPU.", "phonopy, phonon spectrum and thermal properties from given force constants (12 atoms): 5 s on 4 vCPUs (AMD EPYC).", "phonopy, phonon density of states from given force constants (12 atoms): 3 s on 4 vCPUs (AMD EPYC).", "phonopy, phonon dispersion from given force constants (12 atoms): 2 s on 4 vCPUs (AMD EPYC).", "Together these used 17 vCPU-hours and 4 s of an H100."]}}